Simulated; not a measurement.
{"formula": "PrPd2As2", "space_group": "I4/mmm", "property": "electric field gradients and quadrupole couplings", "method": {"name": "r²SCAN", "program": "our DFT code", "known_error": "In our tests on 74 crystals, 83 quadrupole couplings of various elements lay typically 10% from the measured ones, and within 25% four times in five, though small ones can be far off."}, "notes": ["The gradients are for atoms at rest. Vzz is the tensor's principal value of largest size. A coupling is the size of eQVzz/h, for the isotope's tabulated quadrupole moment Q (Stone, IAEA, INDC(NDS)-0833, 2021).", "In our tests on five metals of lanthanides with 4f in the core, each relaxed in both codes, our DFT code's and VASP's gradients at atoms other than the lanthanide and Pt differed by up to a quarter, and small ones and their asymmetries by more.", "Any hyperfine field from the 4f moments of Pr is left out.", "The remaining notes are on the crystal's structure and ground state.", "A real form can lie above another if it is made at high pressure or temperature. DFT can also misrank two forms, as r²SCAN puts rutile above anatase, and hcp Co above bcc.", "Pr is calculated as trivalent, with its 4f electrons held in the core, so their moment and levels are left out. Its PAW file is pslibrary's, regenerated with an added f projector that was set by agreement with VASP."], "caution": "The crystal's structure or ground state is in some doubt; see the notes after the results.", "structure": {"cell": {"a": 4.294, "c": 10.453}, "sites": [["Pr", "2a", 0, 0, 0], ["Pd", "4d", 0, 0.5, 0.25], ["As", "4e", 0, 0, 0.3799]], "relaxed_in": "r²SCAN", "starting_structure": "a calculated one from the Materials Project"}, "values": {"sites": {"Pr": {"Vzz_1e21_V_per_m2": null}, "Pd": {"Vzz_1e21_V_per_m2": null}, "As": {"Vzz_1e21_V_per_m2": 15.1, "asymmetry": 0.0, "Vzz_axis": "along c (towards a neighbouring As)", "isotope": "75As", "quadrupole_coupling_size_MHz": 114, "highest_NQR_line_MHz": 56.8}}}, "ground_state": {"method": "r²SCAN", "program": "our DFT code", "energy_above_hull_meV_per_atom": 28, "magnetic_order_without_4f_moments": "none"}, "notes_on_the_results": {"notes": ["In 10²¹ V/m², Vzz comes out as −2.02 (asymmetry 0.00) at Pr. That isn't given as a value, since the 4f electrons are frozen as a round shell, which leaves out their own gradient.", "In 10²¹ V/m², Vzz comes out as +1.31 (asymmetry 0.00) at Pd. That isn't given as a value, since it's what is left of large parts that cancel, on which our codes have disagreed.", "By Löwdin's projections, As's p orbital along the axis of Vzz holds 1.03 electrons, and the two across it 1.31 each on average. These counts move charge from anions to cations, so they compare only between sites with like neighbours, and to about 0.03 electron. In our tests such counts followed large changes of a gradient, but not always those of about 10%.", "The remaining notes are on the crystal's structure and ground state.", "Another structure of this formula, one built by analogy with a form of PrNi₂As₂, in space group P4/nmm, lies 19 meV per atom below the crystal."]}, "run_times": {"this_property": ["Our DFT code, r²SCAN single point with electric field gradients, 2 runs (5 atoms): 18 s (1,944 k-points) and 33 s (4,000 k-points) on 4 vCPUs (AMD EPYC).", "Our DFT code, r²SCAN single point (5 atoms, 864 k-points): 15 s on 4 vCPUs (AMD EPYC).", "Together these used 4.4 vCPU-minutes."]}}